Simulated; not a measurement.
{"subject": "Diffusion of one Mo adatom on Ir(111) under 1.5% of biaxial compression", "series": ["Adatoms on Ir(111) under 1.5% of biaxial compression, in which the adatom changes", "Mo adatoms on Ir(111), under strain, in which the biaxial strain changes"], "substrate": "The cell has Ir₆₄ and one adatom, in 10.68 × 10.68 Å at 60°, and is 22.1 Å high. It was cut from the fcc crystal (a = 3.834 Å in r²SCAN+rVV10), with close-packed rows along x, and its lowest 32 atoms are held. The clean slab was relaxed in each semilocal method, also from one random shake, which found nothing lower by over 0.02 eV. No other reconstruction was tried, whatever the real face does.", "method": {"r²SCAN+rVV10": "Plane-wave PAW in the DFT code, with a cutoff of 570 eV (the middle of a smooth one), 3 × 3 k-points centred on Γ, Gaussian smearing of 0.15 eV extrapolated to zero, and a dipole correction. Sites and saddles were run without spin, unless a test of each found a lower magnetic state. Each site and saddle is converged to 0.03 eV/Å on DFT's own forces, and each saddle's DFT curvature along its path is negative or nearly zero, unless a doubt says otherwise. Forces had an SCF tolerance of 1e-6 eV an atom, which is looser than the default. Each energy had the default, and the program's search for lower electronic states.", "PBEsol": "Converged in the same way at its own lattice constant (-0.1%), with a cutoff of 420 eV. Its points began at r²SCAN+rVV10's, and it had no search of its own for other sites or paths.", "RPBE": "Converged in the same way at its own lattice constant (+1.4%), with a cutoff of 420 eV. Its points began at r²SCAN+rVV10's, and it had no search of its own for other sites or paths.", "search": "The learned potential PET-MAD-S v1.6.0 and then PET-OMAD-S v1.0.0, corrected to this case's 11 r²SCAN+rVV10 points, proposed the structures. From 6 unlike places it found 2 sites and traced 2 paths between sites, and 4 exchanges with one surface atom, of which DFT followed the lowest if it came within about 0.6 eV of the hops. Every energy here is DFT's, but which sites a saddle joins, and the stability of each point in other directions, rest on that corrected potential. An exchange that DFT didn't follow can still end far below the adatom's lowest site.", "left_out": "The energies have no zero-point or thermal part, and no spin–orbit coupling. The cell is neutral, and the surface has no defects but those named."}, "known_errors": ["No measurement on a strained, capped, alloyed or partly covered metal was compared. Against 87 measured barriers on flat faces, mostly of metals, r²SCAN+rVV10's median error is 26% (0.08 eV), more often too high than too low, which misses our mark of 20%. Between cases that share an adatom or a substrate and differ by over 0.1 eV, it has the right order in 169 of 186 pairs, with a mean error of 47% of the mean difference. The measurements have errors too, and those of different laboratories sometimes differ severalfold. On the 67 that all three have, the median errors are 25% in r²SCAN+rVV10, 26% in PBEsol and 19% in RPBE.", "Against 26 measured adsorption energies of metal atoms, nearly all on metals, r²SCAN+rVV10's median error is 26% (0.53 eV; always guessing the measured median gives 15%), and it binds too strongly in 21. That misses our mark of 10%.", "A harder search from other starts, begun on another potential, was made for 24 random cases of this sort. It changed none of 31 barriers by over 0.03 eV, and 2 more had a value in only one of the searches. Rearranged structures are only met by chance, and it met one over 0.1 eV below the usual search's lowest in 1 of those cases. In one its lowest site was 1.6 eV (20%) higher.", "In 15 random cases on flat metals, two more layers with a finer k-mesh and more vacuum changed barriers by a mean of 0.01 eV (2% of their mean size) and at most 0.03 eV, and adsorption energies by a mean of 0.04 eV (1% or less of their mean size) and at most 0.14 eV. In 1 case the larger cell gave no barrier. In one more the two cells' lowest sites were unlike structures, 2.8 eV apart.", "In 11 random cases on flat metals, a wider cell changed barriers by a mean of 0.01 eV (3% of their mean size) and at most 0.07 eV, and adsorption energies by a mean of 0.04 eV (1% of their mean size) and at most 0.11 eV. In one more the two cells' lowest sites were unlike structures, 1.1 eV apart."], "meanings": "An adsorption energy is from the clean slab and the free atom, and is negative where the atom binds. A barrier for hopping is the highest saddle on the lowest route that was found from the adatom's lowest site to a copy of it, less that site's energy. A structure counts as rearranged, and not as a site, if an atom of the slab has left its place, or if the adatom lies over 2 Å below where it would touch the slab from above (by covalent radii).", "energies_eV": {"barrier for hopping, in the easiest direction": {"r²SCAN+rVV10": 0.527, "PBEsol": 0.536, "RPBE": 0.515}, "adsorption energy": {"r²SCAN+rVV10": -4.611, "PBEsol": -5.617, "RPBE": -4.388}}, "agreement_between_methods": ["The barrier for hopping spans 0.021 eV among these 3 methods, or 4% of their mean size.", "The adsorption energy spans 1.229 eV among these 3 methods, or 25% of their mean size.", "They agree on the sign of each energy that more than one of them gives."], "rates_per_second": {"about": "At 25, 100, 250 and 400 °C, for crossing one copy of that saddle from the site that its barrier counts from, by transition-state theory with no tunnelling or recrossing. Every method takes r²SCAN+rVV10's prefactors, which treat the adatom alone, on a held slab, as a quantum harmonic oscillator. The prefactors haven't been checked against measurements, and an error of 0.1 eV in a barrier changes a rate 49-fold at 25 °C and 5.6-fold at 400 °C.", "hopping, in the easiest direction": {"prefactor": "3.7e12, 3.7e12, 3.6e12, 3.6e12 (from vibrations of 4.2, 4.2 and 8.3 THz at the site, and 4.9 and 8.1 THz across the saddle)", "r²SCAN+rVV10": "4.6e3, 2.8e5, 3.1e7, 4.1e8", "PBEsol": "3.2e3, 2.1e5, 2.5e7, 3.5e8", "RPBE": "7.3e3, 4.1e5, 4.0e7, 5.1e8", "fastest_over_slowest": "2.3, 1.9, 1.6, 1.4"}}, "routes_in_r²SCAN+rVV10": {"barrier for hopping, in the easiest direction": "Routes of this height span the whole plane. On the corrected potential one of them has 2 moves, of 1.5 and 1.5 Å, and advances by (1.3, -2.3) Å."}, "sites_and_saddles_in_r²SCAN+rVV10": {"lowest site": {"place": "an hcp hollow (above an atom of the second layer)", "nearest_neighbours_A": "3 Ir at 2.35", "height_over_the_clean_slab's_outermost_atom_A": 1.81, "most_displaced_atom_of_the_slab": "Ir, by 0.16 Å", "adatom's_Bader_charge_e": 0.83, "adatom's_Hirshfeld_moment_muB": 0.0, "change_in_the_work_function_eV": -1.12, "atoms_around_the_adatom_A": "Mo 0.00 0.00 0.00; Ir 1.42 0.82 -1.68; Ir -1.42 0.82 -1.68; Ir 0.00 -1.64 -1.68; Ir 0.00 3.11 -1.81; Ir -2.70 -1.56 -1.81; Ir 2.70 -1.56 -1.81; Ir 0.00 0.00 -3.99"}, "saddle of the hop": {"energy_over_the_lowest_site_eV": 0.527, "place": "a bridge", "nearest_neighbours_A": "2 Ir at 2.28", "height_over_the_clean_slab's_outermost_atom_A": 1.83, "most_displaced_atom_of_the_slab": "Ir, by 0.15 Å", "adatom's_Bader_charge_e": 0.81, "adatom's_Hirshfeld_moment_muB": 0.0, "change_in_the_work_function_eV": -1.14, "adatom's_rough_share_of_the_motion_along_the_path": 0.9, "atoms_around_the_adatom_A": "Mo 0.00 0.00 0.00; Ir -0.77 -1.25 -1.75; Ir 0.69 1.29 -1.75; Ir 1.94 -1.12 -1.69; Ir -2.05 1.19 -1.74; Ir 0.62 -3.48 -1.83; Ir 3.32 1.21 -1.83; Ir -3.42 -1.13 -1.84; Ir -0.73 3.53 -1.84; Ir -0.73 0.42 -4.03"}, "other site 1": {"energy_over_the_lowest_site_eV": 0.173, "place": "an fcc hollow (above no atom of the second layer)", "nearest_neighbours_A": "3 Ir at 2.35", "height_over_the_clean_slab's_outermost_atom_A": 1.87, "most_displaced_atom_of_the_slab": "Ir, by 0.20 Å", "adatom's_Bader_charge_e": 0.83, "adatom's_Hirshfeld_moment_muB": 0.0, "change_in_the_work_function_eV": -1.12, "atoms_around_the_adatom_A": "Mo 0.00 0.00 0.00; Ir 0.00 1.62 -1.70; Ir -1.41 -0.81 -1.69; Ir 1.41 -0.81 -1.69; Ir 2.70 1.56 -1.87; Ir -2.70 1.56 -1.87; Ir 0.00 -3.12 -1.87"}}, "clean_surface": {"work_function_eV": {"r²SCAN+rVV10": 5.59, "PBEsol": 5.59, "RPBE": 5.32}, "top_layer's_d_band_centre_from_the_Fermi_level_eV": {"r²SCAN+rVV10": {"Ir": -2.44}}}, "free_atom": {"moment_muB": {"r²SCAN+rVV10": 6.0, "PBEsol": 6.0, "RPBE": 6.0}}, "run_times": ["r²SCAN+rVV10 relaxation of a bulk metal in the DFT code (1 atoms): 12 s on 8 vCPUs (AMD EPYC).", "r²SCAN+rVV10 relaxation of a clean slab (64 atoms): 509 s on 16 vCPUs (AMD EPYC).", "search for sites and paths on the learned potential PET-MAD-S v1.6.0 (65 atoms): 141 s on 8 vCPUs (Intel Xeon).", "r²SCAN+rVV10 single points that steer the search in the DFT code, 2 runs (65 atoms): 146 to 612 s each on 16 vCPUs (AMD EPYC 9755, Intel Xeon).", "search for sites and paths on the learned potential PET-OMAD-S v1.0.0, corrected to the DFT points so far, 2 runs (65 atoms): 71 to 106 s each on 8 vCPUs (AMD EPYC).", "r²SCAN+rVV10 points that settle a minimum, and its search for lower states, in the DFT code, 2 runs (65 atoms): 950 to 1,324 s each on 16 vCPUs (AMD EPYC 9755, Intel Xeon 6975P-C).", "r²SCAN+rVV10 points that settle a saddle, and its search for lower states, in the DFT code (65 atoms): 1,572 s on 16 vCPUs (Intel Xeon).", "r²SCAN+rVV10 single point of a clean slab, with the search for lower states, in the DFT code (64 atoms): 495 s on 16 vCPUs (AMD EPYC).", "r²SCAN+rVV10 states of a free atom in the DFT code (1 atoms): 34 s on 8 vCPUs (AMD EPYC).", "r²SCAN+rVV10 single points for the adatom's vibrations in the DFT code, 2 runs (65 atoms): 338 to 642 s each on 16 vCPUs (AMD EPYC, Intel Xeon).", "PBEsol relaxation of a bulk metal in the DFT code (1 atoms): 8 s on 8 vCPUs (AMD EPYC).", "PBEsol relaxation of a clean slab, 2 runs (64 atoms): 13 to 184 s each on 16 vCPUs (AMD EPYC).", "PBEsol single point of a clean slab, with the search for lower states, in the DFT code (64 atoms): 207 s on 16 vCPUs (AMD EPYC).", "PBEsol states of a free atom in the DFT code (1 atoms): 10 s on 8 vCPUs (AMD EPYC).", "PBEsol points that settle a minimum, and its search for lower states, in the DFT code, 2 runs (65 atoms): 341 to 381 s each on 16 vCPUs (Intel Xeon, Intel Xeon 6975P-C).", "PBEsol points that settle a saddle, and its search for lower states, in the DFT code (65 atoms): 316 s on 16 vCPUs (Intel Xeon).", "RPBE relaxation of a bulk metal in the DFT code (1 atoms): 9 s on 8 vCPUs (AMD EPYC).", "RPBE relaxation of a clean slab, 2 runs (64 atoms): 23 to 199 s each on 16 vCPUs (AMD EPYC, Intel Xeon).", "RPBE single point of a clean slab, with the search for lower states, in the DFT code (64 atoms): 252 s on 16 vCPUs (Intel Xeon).", "RPBE states of a free atom in the DFT code (1 atoms): 9 s on 8 vCPUs (AMD EPYC).", "RPBE points that settle a minimum, and its search for lower states, in the DFT code, 2 runs (65 atoms): 384 to 409 s each on 16 vCPUs (AMD EPYC 9755).", "RPBE points that settle a saddle, and its search for lower states, in the DFT code (65 atoms): 347 s on 16 vCPUs (Intel Xeon)."]}